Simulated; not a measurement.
{"formula": "BaS2", "space_group": "C2/c", "property": "vacancy", "of": {"defect": "S vacancy", "charge": 0}, "method": {"name": "r²SCAN+rVV10 supercell, relaxed in a fixed cell", "program": "dft", "known_error": "In 25 pure metals the vacancy's energy was 0.3 eV from the measured one on average and up to 1.1 eV off, and five vacancies other than O's in compounds with a gap were 0.2 to 1.1 eV too low; no alloy or metallic compound was checked, and of magnetic compounds only two oxides, whose O vacancies were 0.3 and 0.9 eV too high."}, "notes": ["It is in a supercell of 72 atoms that repeats every 13.9 Å.", "In the compound the chemical potential of S is at most its element's, and wherever it is lower, the vacancy costs less by as much.", "Only the neutral defect was calculated, though in a crystal with a gap a charged one may cost less.", "The remaining notes are on the crystal's structure and ground state.", "The gap in r²SCAN+rVV10 is typically 20 to 30% too narrow, by our tests."], "caution": "The crystal's structure or ground state is in some doubt; see the notes after the results.", "values": {"formation_energy_with_its_atom_put_in_its_element_eV": 0.91, "the_same_with_no_atom_moved_eV": 1.39, "element_as": "orthorhombic S₈ (space group Fddd)", "change_of_net_moment_muB": 0.0}, "structure": {"cell": {"a": 9.302, "b": 4.739, "c": 9.03, "beta": 118.32}, "sites": [["Ba", "4e", 0, 0.1437, 0.25], ["S", "8f", 0.1612, 0.353, 0.0221]], "relaxed_in": "r²SCAN+rVV10", "starting_structure": "a measured one from the Crystallography Open Database"}, "ground_state": {"method": "r²SCAN+rVV10", "program": "dft", "energy_above_hull_meV_per_atom": 6, "magnetic_order": "none"}, "notes_on_the_results": {"notes": ["Relaxing moves the nearest atom, S, by 0.98 Å inwards. The only distance that shortens by 0.4 Å or more, to under 3.6 Å, is Ba–S, from 4.39 to 3.51 Å.", "The crystal's gap in r²SCAN+rVV10 is 1.92 eV, and the vacancy leaves no level deep in it, and no free electrons or holes.", "A learned potential (PET-OMat) gave DFT its first guess, and found no other low minimum by pushing the atoms around this vacancy. From the undistorted crystal, DFT reached the same energy.", "The remaining notes are on the crystal's structure and ground state.", "Learned potentials relaxed some other structures of this formula and put them higher, and DFT didn't calculate them, so one may still be lower."]}, "run_times": {"this_property": ["The learned potential PET-OMat, relaxations of a supercell with a vacancy (71 atoms, 1 defect position): 41 s on 16 vCPUs (AMD EPYC).", "r²SCAN+rVV10 relaxation in a fixed cell, 3 runs (4 k-points): from 36 s (72 atoms, 5 steps) to 52 s (71 atoms, 8 steps) on 16 vCPUs (AMD EPYC), summing to 2.2 min.", "r²SCAN+rVV10 single point, 6 runs (71 atoms): from 17 s (4 k-points) to 39 s (4 k-points, spin-polarised) on 16 vCPUs (AMD EPYC), summing to 3.2 min.", "r²SCAN+rVV10 single point, 2 runs (6 atoms): 6 s (48 k-points) and 9 s (96 k-points) on 4 vCPUs (AMD EPYC).", "Together these used 99 vCPU-minutes.", "Its runs, timed or not, include those on the perfect crystal, but not any shared ones behind its element's energy."]}}